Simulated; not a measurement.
{"formula": "Rh2Al5", "space_group": "P6_3/mmc", "property": "thermal expansion", "method": {"name": "the quasi-harmonic approximation to first order (Grüneisen's relation), by finite displacements in r²SCAN", "program": "The DFT code for the forces and stresses, with our own scripts for the phonons and their sums", "known_error": "In our test of r²SCAN on 24 metals, mostly elements, the mean coefficient near 300 K was typically 10% from the measured one, and nine in ten were within 27%, while along an axis r²SCAN and PBEsol differed by up to 7 × 10⁻⁶/K in seven metals, and by 17 in a layered one."}, "notes": ["The phonons are frozen waves at one special wavevector, in a supercell of 56 atoms, with the crystal pulled and pushed by up to 0.8%.", "The modes and the stiffness are kept as at 0 K, so above 300 K a real crystal's coefficient usually rises further than these do.", "The full quasi-harmonic approximation, which lets the crystal soften as it swells and here, as a simplification, takes each frequency as a straight line in the strain, is no surer than the first order.", "In our test, a finer set of wavevectors typically moved the Grüneisen parameter of a group of modes by under 0.1, but by up to 0.4, and its mean frequency by up to 6%.", "The listed modes are at the volume of 0 K, and their Grüneisen parameters are for pressure from all sides. A single mode's is less sure than a group's, above all at a low frequency.", "In a metal the axes are much less sure than their mean.", "Left out are defects, melting and other changes of phase, and any anharmonicity beyond the modes' shift with strain.", "A mean coefficient is over the directions, and at one temperature unless a range is named. The bulk moduli are Reuss's bound. Those at 0 and 300 K are the static lattice's at those temperatures' volumes, so they have only the softening that comes from swelling. The modes are grouped by frequency, and their Grüneisen parameters are weighted by heat capacity. Those, the thermal pressures and any compliances are at the volume of 0 K with zero-point motion, and the mean coefficient is the thermal pressure over three times the modulus there."], "structure": {"cell": {"a": 7.898, "c": 7.838}, "sites": [["Rh", "2c", "1/3", "2/3", 0.25], ["Rh", "6h", 0.8703, 0.7406, 0.25], ["Al", "2a", 0, 0, 0], ["Al", "6h", 0.5282, 0.0564, 0.25], ["Al", "12k", 0.192, 0.384, 0.0596]], "relaxed_in": "r²SCAN", "starting_structure": "a calculated one from the Materials Project"}, "values": {"mean_linear_expansion_at_300_K_1e-6_per_K": 8.6, "expansion_by_axis_at_300_K_1e-6_per_K": {"a": 7.3, "b": 7.3, "c": 11.0}, "thermal_pressure_by_axis_at_300_K_MPa_per_K": {"a": 3.3, "b": 3.3, "c": 4.2}, "compliances_at_0_K_per_TPa": {"S11 + S12": 3.45, "S13": -0.94, "S33": 4.08}, "mean_linear_expansion_by_temperature_1e-6_per_K": {"100 K": 4.3, "200 K": 7.5, "300 K": 8.6, "400 K": 9.0, "500 K": 9.3, "700 K": 9.5, "1000 K": 9.6, "1300 K": 9.7}, "mean_linear_expansion_from_300_to_1000_K_1e-6_per_K": 9.3, "fully_quasi_harmonic_expansion_at_300_K_1e-6_per_K": 8.9, "mean_gruneisen_parameter_at_300_K": 1.47, "mean_frequency_by_third_of_the_modes_cm-1": {"lowest": 138, "middle": 218, "highest": 359}, "gruneisen_parameter_by_third_of_the_modes": {"lowest": 1.4, "middle": 1.4, "highest": 1.6}, "part_of_mean_expansion_by_third_of_the_modes_1e-6_per_K": {"lowest": 3.0, "middle": 2.8, "highest": 2.7}, "thermal_pressure_at_300_K_MPa_per_K": 3.6, "zero_point_swelling_percent_of_volume": 0.5, "volume_at_300_K_Å3_per_atom": 15.27, "density_at_300_K_g_per_cm3": 5.29, "static_bulk_modulus_GPa": 142, "bulk_modulus_at_0_K_GPa": 139, "bulk_modulus_at_300_K_GPa": 136, "heat_capacity_at_constant_pressure_at_300_K_J_per_K_mol_atoms": 22.4, "specific_heat_at_300_K_J_per_g_K": 0.461, "electrons_part_of_heat_capacity_J_per_K_mol_atoms": 0.1, "calculated_wavevectors": [{"at": "A", "modes_as_cm-1_and_gruneisen_parameter": [[79, 1.6], [79, 1.6], [79, 1.6], [79, 1.6], [121, 1.0], [121, 1.0], [134, 1.6], [134, 1.6], [137, 1.5], [137, 1.5], [137, 1.5], [137, 1.5], [140, 1.3], [140, 1.3], [140, 1.3], [140, 1.3], [149, 1.4], [149, 1.4], [149, 1.4], [149, 1.4], [151, 1.0], [151, 1.0], [170, 1.67], [170, 1.67], [170, 1.67], [170, 1.67], [173, 1.4], [173, 1.4], [179, 0.9], [179, 0.9], [183, 1.48], [183, 1.48], [183, 1.48], [183, 1.48], [193, 1.44], [193, 1.44], [202, 1.32], [202, 1.32], [203, 1.22], [203, 1.22], [203, 1.22], [203, 1.22], [220, 1.62], [220, 1.62], [220, 1.62], [220, 1.62], [237, 1.95], [237, 1.95], [249, 1.28], [249, 1.28], [249, 1.28], [249, 1.28], [256, 1.55], [256, 1.55], [279, 1.49], [279, 1.49], [279, 1.49], [279, 1.49], [281, 1.41], [281, 1.41], [308, 1.66], [308, 1.66], [308, 1.66], [308, 1.66], [317, 2.12], [317, 2.12], [355, 1.68], [355, 1.68], [355, 1.68], [355, 1.68], [376, 1.56], [376, 1.56], [377, 1.73], [377, 1.73], [402, 1.57], [402, 1.57], [402, 1.57], [402, 1.57], [411, 1.49], [411, 1.49], [428, 1.37], [428, 1.37], [428, 1.37], [428, 1.37]]}]}, "ground_state": {"method": "r²SCAN", "program": "dft", "energy_above_hull_meV_per_atom": 0, "magnetic_order": "none"}, "notes_on_the_results": {"notes": ["The wavevectors were chosen by the learned potentials PET-OMAD and PET-MAD, which give 9.9 and 9.4 × 10⁻⁶/K for the mean coefficient at 300 K, on structures that the potentials relaxed and DFT didn't. To judge by them, this set may miss the mean coefficient by 0.3 × 10⁻⁶/K, and an axis by 0.8.", "No mode at these wavevectors has a negative Grüneisen parameter.", "In DFT the crystal has no imaginary mode at the wavevectors that were calculated for these numbers, near the volume that zero-point motion gives it. The electrons are smeared by 0.25 eV, which can hide an instability that comes from states near the Fermi level. The crystal is stable throughout the zone in the learned potentials PET-OMAD, PET-MAD and PET-OMat, on structures that the potentials relaxed and DFT didn't.", "A separate calculation of its harmonic spectrum, by frozen waves, found no imaginary mode at its own wavevectors."]}, "run_times": {"this_property": ["The learned potential PET-OMAD, relaxation, and quasi-harmonic phonons in supercells (28-atom unit cell): 5.4 min on 4 vCPUs (AMD EPYC).", "The learned potential PET-MAD, relaxation, and quasi-harmonic phonons in supercells (28-atom unit cell): 10 min on 4 vCPUs (AMD EPYC).", "The learned potential PET-OMat, relaxation, and quasi-harmonic phonons in supercells (28-atom unit cell): 5.4 min on 4 vCPUs (AMD EPYC).", "r²SCAN single point, 18 runs (28 atoms, 5×5×5 k-mesh): 18 to 57 s each on 4 vCPUs, summing to 8.3 min.", "r²SCAN single point, 20 runs (56 atoms, 40 k-points): 39 s to 3.1 min each on 16 vCPUs, summing to 29 min.", "Together these used 9.6 vCPU-hours."]}}